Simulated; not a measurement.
{"formula": "TiW3(PO4)6", "space_group": "P1", "property": "refractive index and optical absorption", "method": {"name": "r²SCAN+U by independent particles, moved to HSE06's gap, without excitons, local fields, phonons or spin–orbit coupling", "program": "dft", "known_error": "We have no test on magnets, and in our tests on 54 other crystals with direct gaps over 1.2 eV, it missed the refractive index measured below the gap by 3% on average."}, "notes": ["Those differ slightly, which adds to the error of any difference between the runs, and can by itself fail a check.", "In a magnet one shift for all transitions is crude, and those within an ion's own shell, which colour many such crystals, are missing. If p, d or f levels of W form a band edge, spin–orbit coupling mixes them, which can brighten a weak or forbidden transition, though not one that parity forbids, and can shrink the spread between polarisations.", "Spin–orbit coupling, which is left out, may change the gap and this spectrum.", "The onsets share the error of HSE06's gap. In our one test on a magnet of a 4d or 5d metal HSE06's gap was about 2 eV wider than the measured one, and in 44 magnetic insulators of 3d metals it missed by 0.7 eV on average.", "The remaining notes are on the crystal's structure and ground state.", "The gap in r²SCAN+U may be too narrow, but a U on Mo or W can also open a gap in a crystal that is really a metal.", "The magnetic orders were compared without spin–orbit coupling, which is strong on W, and can change which is lowest.", "r²SCAN+U can choose the wrong magnetic order, or give one to a crystal that really has none.", "With a U, an order of the d orbitals can distort a crystal far more than it really does."], "caution": "Some of these results are doubtful; see the notes after them.", "values": {"refractive_index_at_long_wavelengths": 1.91, "electronic_permittivity": 3.65, "refractive_index_at_589_nm": 1.93, "refractive_index_at_589_nm_by_polarisation": {"at 65° from a": 1.86, "at 26° from a": 1.92, "at 16° from c": 2.0}, "birefringence_at_long_wavelengths": 0.059, "birefringence_at_589_nm": 0.142, "abbe_number": null, "onset_of_direct_absorption_at_1_per_μm_eV": 1.32, "onset_above_band_gap_eV": 0.06, "onset_of_direct_absorption_at_10_per_μm_eV": 3.78, "direct_absorption_at_589_nm_per_μm": 0.95, "efficiency_of_an_ideal_solar_cell_0.5_μm_thick_by_direct_absorption_percent": 23.5}, "structure": {"cell": {"a": 8.54, "b": 8.574, "c": 8.857, "alpha": 118.51, "beta": 90.44, "gamma": 119.69}, "sites": [["Ti", "1a", 0, 0, 0], ["W", "1a", 0.2128, 0.4219, 0.6447], ["W", "1a", 0.5074, 0.0092, 0.5087], ["W", "1a", 0.7188, 0.4277, 0.151], ["P", "1a", 0.1104, 0.4896, 0.3178], ["P", "1a", 0.3202, 0.2093, 0.8232], ["P", "1a", 0.3946, 0.2199, 0.3257], ["P", "1a", 0.6117, 0.933, 0.832], ["P", "1a", 0.8344, 0.9327, 0.328], ["P", "1a", 0.89, 0.5033, 0.8224], ["O", "1a", 0.0148, 0.1061, 0.4963], ["O", "1a", 0.0511, 0.4642, 0.7788], ["O", "1a", 0.0571, 0.2874, 0.1406], ["O", "1a", 0.102, 0.4579, 0.4744], ["O", "1a", 0.1364, 0.0815, 0.8496], ["O", "1a", 0.2381, 0.1082, 0.1578], ["O", "1a", 0.2975, 0.6806, 0.3525], ["O", "1a", 0.3309, 0.3863, 0.8093], ["O", "1a", 0.3398, 0.0552, 0.6567], ["O", "1a", 0.3646, 0.3676, 0.4957], ["O", "1a", 0.3937, 0.054, 0.3478], ["O", "1a", 0.417, 0.7343, 0.7857], ["O", "1a", 0.4916, 0.3317, 0.9926], ["O", "1a", 0.5854, 0.3718, 0.3185], ["O", "1a", 0.6169, 0.9782, 0.6843], ["O", "1a", 0.644, 0.1241, 0.0131], ["O", "1a", 0.675, 0.9641, 0.3637], ["O", "1a", 0.7129, 0.336, 0.6593], ["O", "1a", 0.7647, 0.8946, 0.8492], ["O", "1a", 0.7731, 0.717, 0.2995], ["O", "1a", 0.8615, 0.4917, 0.9874], ["O", "1a", 0.8728, 0.934, 0.1619], ["O", "1a", 0.9472, 0.5214, 0.297], ["O", "1a", 0.9643, 0.7245, 0.8633]], "relaxed_in": "r²SCAN+U (U = 1.4 eV on Ti and 3 eV on W)", "starting_structure": "a calculated one from the Materials Project"}, "ground_state": {"method": "r²SCAN+U", "program": "dft", "energy_above_hull_meV_per_atom": 5, "magnetic_order": "antiferromagnetic"}, "notes_on_the_results": {"notes": ["Every transition is moved down by 0.16 eV, which makes the least direct gap 1.27 eV, as in HSE06. That is also its band gap.", "The transition across r²SCAN+U's least direct gap is weak: its Kane energy 2|p|²/m is 0.01 eV, as a mean over polarisations. The first transition at that point whose mean Kane energy is 1 eV or more lies 2.97 eV higher.", "Some polarisation reaches 1 per μm at 1.29 eV, and at 1.47 eV all of them do, a spread of 0.18 eV. The first polarisation lies at 38° from a and the last at 18° from c, 68° apart.", "Up to 8 eV, the mean ε₂, smoothed, has peaks of 0.81 at 1.5 eV, 0.55 at 1.9 eV, 0.49 at 2.2 eV and 3.3 at 4.3 eV.", "Light of 589 nm lies above the direct gap, so the index there is the real part of a complex one, which we haven't tested and which can change fast with the wavelength. The mean index rises by 0.0427 from 656 to 486 nm, for an Abbe number of 21.9, which doesn't count, since the crystal absorbs at or near those wavelengths.", "Sunlight (AM1.5G) offers 37.0 mA/cm² above the band gap of 1.26 eV, of which a film 500 nm thick on a mirror, with no reflection at its front, absorbs 26.7. With only the radiative loss of a perfect absorber with that gap, a film's efficiency would be 23.5%.", "HSE06 can hold up moments and open a false gap in a compound of a 4d or 5d metal that is really a metal, as many ruthenates and molybdates are.", "The remaining notes are on the crystal's structure and ground state.", "The crystal's relaxation began in space group R3 with 34 atoms in the primitive cell, and didn't keep that symmetry."]}, "run_times": {"this_property": ["HSE06 single point with band energies (68 atoms, 4 k-points, bands at 4 k-points, spin-polarised): 2.3 min on 32 vCPUs (AMD EPYC).", "PBEsol+U single point, 2 runs (68 atoms, 4 k-points, spin-polarised): 18 to 23 s each on 16 vCPUs (AMD EPYC).", "PBEsol+U search for the lowest filling of the orbitals (68 atoms, 4 k-points, spin-polarised, light settings): 2.9 min on 16 vCPUs (AMD EPYC).", "HSE06 single point with band energies (68 atoms, 4 k-points, bands at 4 k-points, spin-polarised): 16 min on 32 vCPUs (AMD EPYC).", "r²SCAN+U single point with independent-particle optics (68 atoms, 60 k-points, 240 empty bands, spin-polarised): 84 min on 32 vCPUs (AMD EPYC).", "r²SCAN+U single point with independent-particle optics (68 atoms, 60 k-points, 1 k-point for the optics, 126 empty bands, spin-polarised): 28 min on 16 vCPUs (AMD EPYC).", "Together these used 63 vCPU-hours."]}}